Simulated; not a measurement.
{"formula": "Ca2ScMoO6", "space_group": "P2_1/c", "property": "lattice thermal conductivity", "of": {"temperature_K": 600}, "method": {"name": "the phonons' Boltzmann equation with three-phonon, four-phonon and isotope scattering but none by spins, and wave-like tunnelling between branches, on forces from r²SCAN+U", "program": "The DFT code, phono3py 4.13 and FourPhonon 1.3, with our own scripts for the force constants", "known_error": "Our test against measurement left out runs that failed such a check."}, "notes": ["The crystal is taken as perfectly ordered, and any mixing of its elements on one kind of site, as in a solid solution, would usually lower the conductivity, and greatly if their masses differ widely.", "The forces are those of the ferromagnetic state that was calculated, at 0 K. Heat that the spins carry is left out, and so is their scattering of phonons. That scattering would lower the lattice's part, above all where the spins are disordered. In our test at 300 K, MnF₂, MnO and MnTe, and NiO and Fe₂O₃ with a U, came out at 0.7 to 1.4 times their measured conductivities, but Cr₂O₃ at 3.4 times.", "An element's sites are numbered in the order in which the structure lists them.", "Wavevectors q are in the reciprocal axes of the conventional cell.", "The remaining notes are on the crystal's structure and ground state.", "The gap in r²SCAN+U may be too narrow, but a U on Mo or W can also open a gap in a crystal that is really a metal.", "r²SCAN+U can choose the wrong magnetic order, or give one to a crystal that really has none.", "A U can give moments to a compound with one d electron that really has none, as it does the metal SrVO₃, and VO₂, whose ions really pair."], "caution": "Some of these results are doubtful; see the notes after them.", "values": {"conductivity_W_per_m_K": null}, "structure": {"cell": {"a": 5.444, "b": 5.632, "c": 9.607, "beta": 125.09}, "sites": [["Ca", "4e", 0.2431, 0.0535, 0.7518], ["Sc", "2a", 0, 0, 0], ["Mo", "2d", 0.5, 0, 0.5], ["O", "4e", 0.1685, 0.1877, 0.455], ["O", "4e", 0.2554, 0.7047, 0.4485], ["O", "4e", 0.3497, 0.0333, 0.2554]], "relaxed_in": "r²SCAN+U (U = 2.7 eV on Mo)", "starting_structure": "a calculated one from the Alexandria database"}, "ground_state": {"method": "r²SCAN+U", "program": "dft", "energy_above_hull_meV_per_atom": 0, "magnetic_order": "ferromagnetic", "kind_of_order_is_decided_in_this_method": false}, "notes_on_the_results": {"notes": ["Those differ slightly, which adds to the error of any difference between the runs, and can by itself fail a check.", "The conductivity isn't settled, since the fitted force constants miss the cubic forces by 34.8%, where the limit is 25%. That is a failure of the fit, which in a magnet or a metal can come of the electrons changing their state as the atoms move.", "The solution itself came to 2.70 W/(m K), as a mean over directions. That and the figures below may be far off, and count as no values. The force constants were fitted to the forces in 70 randomly displaced supercells, with Born charges found by perturbation theory with PBEsol+U, on the crystal as relaxed in that, with a U of 4.38 eV on Mo.", "By direction, the solution came to 2.54 W/(m K) along a, 2.46 along b and 2.98 along c, and its principal values are 2.46, 2.53 and 3.10. The lowest lies along b.", "The heat capacity is 3.22 MJ/(m³ K). In displacements as large as classical thermal motion's, the cubic forces are 23% of the harmonic ones. The strongest bonds set that figure, which says little of a loosely held atom. Over all the modes, most of which carry little heat, the phonons' widths are on average 5.9% of their frequencies. Four-phonon collisions make 17% of the scattering of those that carry the heat.", "Half of the heat is carried by phonons below 79 cm⁻¹, and nine tenths below 277, in a spectrum that reaches 788. Half is carried by free paths of over 13 nm, in modes that hold 0.46% of the heat capacity. Half is carried by phonons that are faster than 3.8 km/s, and half by those that live longer than 2.5 ps. These medians follow whichever modes still carry the heat, so more scattering can raise them.", "By frequency, in steps of 50 cm⁻¹ from zero, the shares of the heat are 19, 49, 12, 5, 4, 4, 2 and 2%, with 4% above 400. By branch, counted from the lowest at each wavevector, the first 6 carry 23, 23, 27, 2, 1 and 1%, and the other 54 together 23%.", "These are the 8 modes with the largest shares of the heat on this mesh of 315 wavevectors, each with its number of equivalent wavevectors, its frequency, speed and lifetime, and their joint share: branch 3 at q = (1/9, 0, −2/9), ×2, 61 cm⁻¹, 7.3 km/s, 7.3 ps, 4.2%; branch 3 at q = (1/9, 0, −1/45), ×2, 60 cm⁻¹, 7.6 km/s, 7.0 ps, 4.2%; branch 3 at q = (0, 0, 1/5), ×2, 68 cm⁻¹, 7.6 km/s, 5.3 ps, 3.4%; branch 3 at q = (0, 1/7, 1/5), ×4, 91 cm⁻¹, 7.3 km/s, 3.1 ps, 3.2%; branch 2 at q = (0, 0, 1/5), ×2, 42 cm⁻¹, 4.7 km/s, 13 ps, 3.1%; branch 3 at q = (0, 1/7, 0), ×2, 64 cm⁻¹, 7.1 km/s, 4.3 ps, 2.7%; branch 3 at q = (1/9, 1/7, −1/45), ×4, 88 cm⁻¹, 7.0 km/s, 2.3 ps, 2.2%; branch 3 at q = (1/9, 1/7, −2/9), ×4, 89 cm⁻¹, 6.9 km/s, 2.4 ps, 2.2%. The modes nearest Γ also stand for the longer waves that the mesh misses, so their shares, and those of the lowest frequencies, depend on the mesh. The four-phonon rates are sampled at random, so the lifetime and share of a mode that is scattered mostly that way can be far off.", "It would be 16% higher without four-phonon scattering, the same with one isotope of each element, and the same by relaxation times, which treat every collision as resisting the flow. Tunnelling between modes gives 34% of it, or 0.93 W/(m K), which is left out of the shares of the heat above. Our own correction for the longest sound waves, which phono3py's mesh samples poorly, gives 12% of the conductivity. In grains of 100 nm, whose walls scatter every phonon, it is 2.40 W/(m K), or 89% as much. That includes 0.93 W/(m K) of tunnelling, which was calculated again with the walls' scattering added to the modes' widths. Of the heat in those grains, tunnelling aside, half is carried below 88 cm⁻¹ and nine tenths below 303, and the lowest three branches carry 68%. With tunnelling, the conductivity within such a grain is 2.28 W/(m K) along a, 2.26 along b and 2.59 along c. Tunnelling isn't calculated again for the mean values without four-phonon scattering and with one isotope of each element, but is held at 0.93 W/(m K).", "By the fitted force constants, the lowest optical mode at Γ is 120 cm⁻¹, with 38% of its kinetic energy on Mo, 33% on O (18% on O1 and 13% on O2) and 20% on Ca; and the lowest mode of the waves that double the cell, at q = (0, 0, 1/2), is 89 cm⁻¹, moving the atoms mostly along b, with 32% of its kinetic energy on Mo, 30% on O (12% on O1 and 10% on O2), 25% on Ca and 13% on Sc. A mode can be low because its atoms are heavy, so these shares needn't show which atom is held most loosely.", "At 600 K its phonons are strongly damped. Heat then also shifts their frequencies, which is left out, and can change the value by a third or more.", "A separate calculation of its harmonic spectrum, by frozen waves, found no imaginary mode at its own wavevectors.", "The remaining notes are on the crystal's structure and ground state.", "The magnetic order is undecided, since the lowest states are too close to rank with confidence.", "The gap depends on the order: in r²SCAN+U and on the same k-points, another state, with opposed spins and no net moment, has a gap that is 0.37 eV wider."]}, "run_times": {"this_property": ["Drawing of randomly displaced supercells: 2 s on 4 vCPUs (AMD EPYC).", "r²SCAN+U single point, 72 runs (spin-polarised): from 40 s (60 atoms, 12 k-points) to 7.2 min (100 atoms, 12 k-points) on 16 vCPUs (AMD EPYC), summing to 2.1 h.", "r²SCAN+U single point, 2 runs (100 atoms, 6 k-points, spin-polarised): 6.5 to 7.2 min each on 16 vCPUs (AMD EPYC).", "PBEsol+U single point, 4 runs (20 atoms, spin-polarised): from 11 s (24 k-points, light settings) to 22 s (36 k-points) on 4 vCPUs (AMD EPYC), summing to 62 s.", "PBEsol+U single point, 2 runs (20 atoms, spin-polarised): 17 s (192 k-points) and 17 s (168 k-points) on 16 vCPUs (AMD EPYC).", "PBEsol+U search for the lowest filling of the orbitals, 2 runs (20 atoms, 12 k-points, spin-polarised, light settings): 10 s to 2.7 min each on 4 vCPUs (AMD EPYC).", "PBEsol+U relaxation (20 atoms, 72 k-points, spin-polarised, 7 steps): 20 s on 16 vCPUs (AMD EPYC).", "PBEsol+U single point with band energies, 3 runs (20 atoms, 168 k-points, spin-polarised): from 16 s (bands at 20 k-points) to 33 s (bands at 166 k-points) on 16 vCPUs (AMD EPYC), summing to 67 s.", "PBEsol+U DFPT permittivity and Born charges with their ground state (20 atoms, 96 k-points, further k-points of its own for the field's response, spin-polarised): 95 s on 16 vCPUs (AMD EPYC).", "phono3py and FourPhonon, phonon Boltzmann transport with three-phonon scattering and randomly sampled four-phonon processes, after a fit of force constants to given forces (20 atoms, 315 three-phonon q-points): 5.3 min on 16 vCPUs (AMD EPYC).", "Together these used 41 vCPU-hours."]}}